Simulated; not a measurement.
{"formula": "Y4Pt2O", "space_group": "P2_1/m", "property": "electric field gradients and quadrupole couplings", "method": {"name": "r²SCAN", "program": "dft", "known_error": "In our tests on 74 crystals, 83 quadrupole couplings of various elements lay typically 10% from the measured ones, and within 25% four times in five, though small ones can be far off."}, "notes": ["The gradients are for atoms at rest. Vzz is the tensor's principal value of largest size. A coupling is the size of eQVzz/h, for the isotope's tabulated quadrupole moment Q (Stone, IAEA, INDC(NDS)-0833, 2021). A site's number counts its element's sites in the structure's order.", "Spin–orbit coupling is left out, which can move the gradients at and beside Pt. In our tests it moved some heavy elements' by next to nothing, and Bi's in Bi₂Se₃ by over half."], "caution": "Some of these results are doubtful; see the notes after them.", "values": {"sites": {"Y1": {"Vzz_1e21_V_per_m2": -13.2, "asymmetry": 0.07}, "Y2": {"Vzz_1e21_V_per_m2": -14.4, "asymmetry": 0.24}, "Y3": {"Vzz_1e21_V_per_m2": -4.71, "asymmetry": 0.23}, "Pt1": {"Vzz_1e21_V_per_m2": null}, "Pt2": {"Vzz_1e21_V_per_m2": null}, "O": {"Vzz_1e21_V_per_m2": 0.44, "asymmetry": 0.49, "Vzz_axis": "along b", "isotope": "17O", "quadrupole_coupling_size_MHz": 0.273, "highest_NQR_line_MHz": 0.079}}}, "structure": {"cell": {"a": 6.607, "b": 6.846, "c": 7.546, "beta": 106.35}, "sites": [["Y", "2e", 0.0563, 0.25, 0.3775], ["Y", "2e", 0.072, 0.25, 0.9029], ["Y", "4f", 0.4917, 0.0082, 0.2513], ["Pt", "2e", 0.7219, 0.25, 0.0478], ["Pt", "2e", 0.7377, 0.25, 0.5652], ["O", "2e", 0.264, 0.25, 0.1936]], "relaxed_in": "r²SCAN", "starting_structure": "a calculated one from the Alexandria database"}, "ground_state": {"method": "r²SCAN", "program": "dft", "energy_above_hull_meV_per_atom": 71, "magnetic_order": "none"}, "notes_on_the_results": {"notes": ["In 10²¹ V/m², Vzz comes out as −24.4 (asymmetry 0.61) at Pt1 and −27.0 (asymmetry 0.60) at Pt2. That isn't given as a value, since it's what is left of large parts that cancel, on which our codes have disagreed.", "By Löwdin's projections, O's p orbital along the axis of Vzz holds 1.65 electrons, and the two across it 1.65 each on average. These counts move charge from anions to cations, so they compare only between sites with like neighbours, and to about 0.03 electron. In our tests an imbalance of under 0.2 electron followed the gradient poorly.", "At Y1, Y2 and Y3, a coarser mesh of k-points may change the gradient by up to a quarter, or by 0.04 × 10²¹ V/m² where it is small."]}, "run_times": {"this_property": ["r²SCAN single point with electric field gradients, 2 runs (14 atoms): 21 s (280 k-points) and 43 s (560 k-points) on 16 vCPUs (Intel Xeon).", "r²SCAN single point (14 atoms, 280 k-points): 46 s on 16 vCPUs (Intel Xeon).", "Together these used 29 vCPU-minutes."]}}